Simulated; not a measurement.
{"formula": "Hg2Mo5O16", "space_group": "P2/c", "property": "effective masses", "method": {"name": "r²SCAN without spin–orbit coupling or phonons, as the bare bands' conductivity masses, averaged over each edge's carriers at 300 K", "program": "The DFT code and BoltzTraP2 26.3.1"}, "notes": ["A carrier's mass is the harmonic mean over directions.", "The distance to the next band is the least at one k-point, among the states within 0.1 eV of the edge.", "Coordinates of k are in the reciprocal axes of the conventional cell.", "The remaining notes are on the crystal's structure and ground state.", "The gap in r²SCAN is typically 20 to 30% too narrow, by our tests."], "caution": "Some of these results are doubtful; see the notes after them.", "values": {"electron_mass_mₑ": 3.6, "electron_masses_by_direction_mₑ": {"at 8° from [10−1]": 1.8, "at 17° from [101]": 6.9, "along b": 7.5}, "electron_density_of_states_mass_mₑ": 5.3, "effective_density_of_conduction_states_at_300_K_per_cm3": 3.1e+20, "conduction_bottom_at": "Γ", "distance_to_the_next_conduction_band_eV": 0.0, "hole_mass_mₑ": 3.5, "hole_masses_by_direction_mₑ": {"at 4° from the normal to the bc plane": 2.4, "along b": 2.8, "at 4° from c": 10}, "hole_density_of_states_mass_mₑ": 3.1, "effective_density_of_valence_states_at_300_K_per_cm3": 1.4e+20, "valence_top_at": "zone-boundary point k = (0.5, 0.5, 0)", "distance_to_the_next_valence_band_eV": 0.0}, "structure": {"cell": {"a": 9.245, "b": 5.502, "c": 14.266, "beta": 109.88}, "sites": [["Hg", "4g", 0.4089, 0.2246, 0.2998], ["Mo", "2e", 0, 0.1325, 0.25], ["Mo", "4g", 0.1325, 0.3228, 0.5888], ["Mo", "4g", 0.2329, 0.2239, 0.9298], ["O", "4g", 0.0139, 0.176, 0.6557], ["O", "4g", 0.062, 0.3252, 0.1767], ["O", "4g", 0.1217, 0.3992, 1.0017], ["O", "4g", 0.1557, 0.0945, 0.513], ["O", "4g", 0.2105, 0.0403, 0.3344], ["O", "4g", 0.2756, 0.4588, 0.8655], ["O", "4g", 0.3096, 0.3516, 0.6762], ["O", "4g", 0.4052, 0.1698, 0.0209]], "relaxed_in": "r²SCAN", "starting_structure": "a calculated one from the Materials Project"}, "ground_state": {"method": "r²SCAN", "program": "dft", "energy_above_hull_meV_per_atom": 19, "magnetic_order": "none"}, "notes_on_the_results": {"notes": ["A check of the slopes at some points suggests that the interpolation makes the holes about 8% too heavy."], "on_the_method": {"known_error": "We have no test on bands as narrow as its electrons' and holes', whose masses depend strongly on the functional, and whose real carriers often hop as small polarons."}}, "run_times": {"this_property": ["r²SCAN single point with band energies, 6 runs (46 atoms, 12 k-points): from 27 s (bands at 33 k-points) to 2.7 min (bands at 320 k-points) on 16 vCPUs (AMD EPYC), summing to 9.5 min.", "r²SCAN single point with band energies (46 atoms, 12 k-points, bands at 1 k-point): 22 s on 4 vCPUs (AMD EPYC).", "BoltzTraP2, band interpolation and Boltzmann transport (46 atoms, 8 bands, 527 irreducible k-points): 17 s on 4 vCPUs (AMD EPYC).", "Together these used 2.6 vCPU-hours."]}}